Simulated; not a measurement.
{"formula": "Ba2Cd2Sb3", "space_group": "C2/m", "property": "relaxed structure and formation energy", "method": {"name": "r²SCAN+rVV10", "program": "dft", "known_error": "On compounds with a large volume per atom in our tests, it missed measured formation enthalpies by 0.06 eV per atom and volumes by 1.7% on average. Its competing phases and elements may have used one too. Put on one zero, their energies agreed within 0.13 meV per atom in nine of ten, but about one magnetic run in fifty ended in another state."}, "notes": ["A learned potential took the relaxation's first steps, and DFT finished it. No distortion of lower symmetry was looked for, except any that an order of spins or orbitals brings, so the crystal may be unstable against one.", "The values with spin–orbit coupling rest on a further run, with no atom moved. All the others leave it out.", "The hull is built from a list of measured and predicted phases of these elements, in the same method. Most of those were relaxed by a learned potential and then loosely by DFT, which in a few left the potential's cell as it was.", "A label such as Ba1 counts that element's sites, in the structure's order.", "The formation energy is relative to bcc Ba, hcp Cd and rhombohedral Sb.", "Our list of phases has no other structure of this formula, so none was compared."], "caution": "Some of these results are doubtful; see the notes after them.", "structure": {"cell": {"a": 18.131, "b": 4.846, "c": 13.45, "beta": 126.84}, "sites": [["Ba", "4i", 0.1018, 0, 0.4439], ["Ba", "4i", 0.2359, 0, 0.8372], ["Cd", "4i", 0.0908, 0, 0.1529], ["Cd", "4i", 0.4581, 0, 0.1897], ["Sb", "4i", 0.1126, 0, 0.9572], ["Sb", "4i", 0.3454, 0, 0.6971], ["Sb", "4i", 0.4193, 0, 0.375]], "relaxed_in": "r²SCAN+rVV10", "before_relaxation": {"source": "a measured one from the Crystallography Open Database", "space_group": "C2/m", "cell": {"a": 18.072, "b": 4.824, "c": 13.403, "beta": 126.75}, "sites": [["Ba", "4i", 0.1022, 0, 0.4449], ["Ba", "4i", 0.2355, 0, 0.8368], ["Cd", "4i", 0.091, 0, 0.1537], ["Cd", "4i", 0.4589, 0, 0.189], ["Sb", "4i", 0.1131, 0, 0.958], ["Sb", "4i", 0.3447, 0, 0.696], ["Sb", "4i", 0.4196, 0, 0.3748]]}}, "values": {"formation_energy_eV_per_atom": -0.868, "energy_above_hull_meV_per_atom": 0, "cohesive_energy_eV_per_atom": 3.08, "band_gap_eV": 0.24, "gap_is_direct": false, "least_direct_gap_eV": 0.27, "density_g_per_cm3": 6.07, "volume_Å3_per_atom": 33.78, "magnetic_order": "none", "formation_energy_with_spin_orbit_eV_per_atom": -0.869, "band_gap_with_spin_orbit_eV": 0.18, "least_direct_gap_with_spin_orbit_eV": 0.24, "dimensions_of_bonding": 3, "is_polar": false, "nearest_neighbours_Å": {"Sb–Sb": 2.84, "Cd–Sb": 2.89, "Ba–Sb": 3.45}, "neighbours": {"Ba1": "7 Sb at 3.54 to 3.74 Å and 3 Cd (2 at 3.70 and 1 at 3.80 Å) [1 more Sb at 4.37 Å]", "Ba2": "6 Sb (1 at 3.45, 3 at 3.46 and 2 at 3.51 Å) and 3 Cd (2 at 3.91 and 1 at 3.98 Å)", "Cd1": "4 Sb (1 at 2.89, 2 at 2.91 and 1 at 3.04 Å), 3 Cd (1 at 3.39 and 2 at 3.65 Å) and 3 Ba (1 at 3.80 and 2 at 3.91 Å)", "Cd2": "4 Sb (2 at 2.90, 1 at 2.92 and 1 at 2.97 Å), 2 Cd at 3.65 Å and 3 Ba (2 at 3.70 and 1 at 3.98 Å)", "Sb1": "4 Cd (1 at 2.89, 2 at 2.90 and 1 at 3.04 Å) and 3 Ba (1 at 3.45 and 2 at 3.46 Å)", "Sb2": "3 Cd (2 at 2.91 and 1 at 2.92 Å) and 4 Ba (1 at 3.46, 2 at 3.54 and 1 at 3.61 Å)", "Sb3": "1 Sb at 2.84 Å, 1 Cd at 2.97 Å (Sb–Sb–Cd 114°) and 6 Ba (2 at 3.51, 2 at 3.62 and 2 at 3.74 Å)"}, "lowest_mixture_of_other_formulas": [{"formula": "Ba3Cd2Sb4", "space_group": "C2/m", "share_of_atoms": 0.643, "formation_energy_eV_per_atom": -0.964, "structure_is_from": "the Materials Project"}, {"formula": "BaCd2Sb2", "space_group": "P-3m1", "share_of_atoms": 0.357, "formation_energy_eV_per_atom": -0.682, "structure_is_from": "the Materials Project"}], "energy_above_that_mixture_meV_per_atom": -4}, "measured": ["Measured at 170 K: a = 18.072 Å, b = 4.824 Å, c = 13.403 Å and β = 126.75° (Saparov et al., Dalton Transactions, 2009; COD 7024288). The relaxed volume is 1.0% larger. In the measured cell, the relaxed fractional coordinates put every atom within 0.03 Å of its measured place.", "Measured: volume 33.44 Å³/atom (170 K, diffraction)."], "notes_on_the_results": {"notes": ["With a gap as narrow as this crystal's, r²SCAN+rVV10 can put the wrong valley lowest, as it does in Ge.", "The relaxed crystal is itself among the listed phases, one from the Materials Project, and the Materials Project or the COD lists a sample in its space group.", "No moments survive from a start with parallel spins.", "The band gap is indirect, from a point near k = (0.41, 0, 0.19) to the zone-boundary point k = (1, 0, 0). At their nearest, the two edges' k-points lie 0.21 Å⁻¹ apart. The least direct gap lies at a point near k = (0.54, 0, 0.1). Here k is in the reciprocal axes of the conventional cell.", "Spin–orbit coupling changes the gap little, and narrows the direct gaps little on average, so the bands are taken not to be inverted by it.", "In r²SCAN+rVV10, a gap as narrow as this crystal's is often half the real one, or less."]}, "run_times": {"relaxation_and_ground_state": ["r²SCAN+rVV10 single point, 3 runs (14 atoms): from 15 s (30 k-points, light settings) to 37 s (24 k-points, spin-polarised) on 4 vCPUs (AMD EPYC), summing to 72 s.", "r²SCAN+rVV10 single point, 3 runs (14 atoms): from 7 s (30 k-points, spin-polarised, light settings) to 13 s (96 k-points) on 16 vCPUs (AMD EPYC), summing to 31 s.", "r²SCAN+rVV10 relaxation (14 atoms, 40 k-points, 5 steps): 14 s on 16 vCPUs (AMD EPYC).", "r²SCAN+rVV10 single point with band energies, 4 runs (14 atoms, 60 k-points): from 16 s (bands at 33 k-points) to 25 s (bands at 89 k-points) on 16 vCPUs (AMD EPYC), summing to 76 s.", "r²SCAN+rVV10+SOC single point with band energies, 2 runs (14 atoms, 30 k-points): 26 s (bands at 11 k-points) and 41 s (with a search for the band edges over many further k-points) on 16 vCPUs (AMD EPYC).", "Together these used 55 vCPU-minutes."]}}